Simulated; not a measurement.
{"formula": "Sc4BiAsSe2", "space_group": "P2/m", "property": "orbital make-up of the electronic states", "method": {"name": "r²SCAN, with Löwdin's projections of the states", "program": "our DFT code", "known_error": "In our tests on 61 crystals, our DFT code and VASP agreed within 0.05 eV on a centre and 1 point on a share nine times in ten, but another choice of orbitals often changes a share by 10 to 60% of itself, and typically moves a centre by 0.1 eV, or by 0.3 for an early metal's d and 0.7 for a metal's p."}, "notes": ["Our DFT code projects the states on free atoms' orbitals, made orthogonal by Löwdin's method, and our own script averages over energy, so counts and shares are approximate.", "A shell's centre is the mean energy of the middle 80% of its filled states, over all its element's atoms, and its marks are the means around their 10% and 90% points. Its count includes its share of the bonds, so a formally empty shell has one too.", "Energies are from the Fermi level, and states are counted down to −17 eV. A shell may have gaps between its marks, so its centre is a mean and needn't be a level. Weight in a distant band can pull a mark far out, and the centre too.", "Densities of states are of both spins, and are converged to about 5%, except beside narrow peaks and in dips. Those at the Fermi level are averaged over about 0.1 eV, so beside a steep edge they take in its tail.", "The rest of the states lies in shells that aren't named, such as most elements' outer s, or in no orbital, as between the atoms. Most metals' empty p shells aren't projected on, so their neighbours' counts and shares take in part of that weight.", "The d shell of Sc is wide enough to take in part of the neighbours' states, so its weight in the filled states and at the Fermi level can be too high.", "These states are calculated without spin–orbit coupling, which would split Bi 6p and Se 4p."], "values": {"filled_shells": {"Sc 3d": {"electrons_per_atom": 1.9, "centre_eV": -2.96, "lower_mark_eV": null, "upper_mark_eV": -0.3}, "Bi 6s": {"electrons_per_atom": 1.6, "centre_eV": -11.56, "lower_mark_eV": -12.0, "upper_mark_eV": -10.5}, "Bi 6p": {"electrons_per_atom": 3.9, "centre_eV": -2.9, "lower_mark_eV": -5.1, "upper_mark_eV": -1.6}, "As 4s": {"electrons_per_atom": 1.6, "centre_eV": -11.53, "lower_mark_eV": -12.0, "upper_mark_eV": -10.7}, "As 4p": {"electrons_per_atom": 4.1, "centre_eV": -3.43, "lower_mark_eV": -5.1, "upper_mark_eV": -2.3}, "Se 4p": {"electrons_per_atom": 4.8, "centre_eV": -4.93, "lower_mark_eV": -6.1, "upper_mark_eV": -3.3}}, "states_at_the_fermi_level_per_eV_per_atom": 0.48, "mean_states_per_eV_per_atom_in_ranges_from_the_fermi_level": {"−1.5 to 0 eV": 0.21, "−0.3 to 0 eV": 0.42, "0 to 0.3 eV": 0.49, "0 to 1.5 eV": 1.03}, "shares_at_the_fermi_level_percent": {"Sc 3d": 85, "Bi 6p": 3, "Se 4p": 3, "As 4p": 2, "the rest": 7}, "states_at_the_fermi_level_per_eV_per_atom_of_its_element": {"Sc 3d": 0.81, "Bi 6s": 0.003, "Bi 6p": 0.12, "As 4s": 0.004, "As 4p": 0.062, "Se 4p": 0.06}}, "structure": {"cell": {"a": 6.847, "b": 3.949, "c": 6.926, "beta": 109.27}, "sites": [["Sc", "2m", 0.2449, 0, 0.7314], ["Sc", "2n", 0.2592, 0.5, 0.2728], ["Bi", "1a", 0, 0, 0], ["As", "1f", 0, 0.5, 0.5], ["Se", "1e", 0.5, 0.5, 0], ["Se", "1g", 0.5, 0, 0.5]], "relaxed_in": "r²SCAN", "starting_structure": "a calculated one from the Alexandria database"}, "ground_state": {"method": "r²SCAN", "program": "our DFT code", "energy_above_hull_meV_per_atom": 60, "magnetic_order": "none"}, "notes_on_the_results": {"notes": ["Part of Sc 3d lies far down, among the s bands, which pull its lower mark down to −7.9 eV, so that isn't given as a value.", "Within 1.5 eV of the Fermi level the density of states, per eV and atom and averaged over about 0.1 eV, is highest (2.40) at the upper end of that range. Within 1.5 eV of the Fermi level it is lowest (0.081) at −0.95 eV."]}, "run_times": {"this_property": ["Our DFT code, r²SCAN single point with density of states (8 atoms, 324 k-points, 1,700-point k-mesh for the density of states): 25 s on 16 vCPUs (AMD EPYC)."]}}